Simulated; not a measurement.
{"formula": "Pt4GaSi3", "space_group": "Pm", "property": "electric field gradients and quadrupole couplings", "method": {"name": "r²SCAN", "program": "dft", "known_error": "These runs use's own PAW data, which differ from the ground state's."}, "notes": ["The gradients are for atoms at rest. Vzz is the tensor's principal value of largest size. A coupling is the size of eQVzz/h, for the isotope's tabulated quadrupole moment Q (Stone, IAEA, INDC(NDS)-0833, 2021). A site's number counts its element's sites in the structure's order.", "Spin–orbit coupling is left out, which can move the gradients at and beside Pt. In our tests it moved some heavy elements' by next to nothing, and Bi's in Bi₂Se₃ by over half."], "caution": "Some of these results are doubtful; see the notes after them.", "values": {"sites": {"Pt1": {"Vzz_1e21_V_per_m2": 9.52, "asymmetry": 0.76, "Vzz_axis": "along b"}, "Pt2": {"Vzz_1e21_V_per_m2": 10.7, "asymmetry": 0.38, "Vzz_axis": "along b"}, "Pt3": {"Vzz_1e21_V_per_m2": -6.85, "asymmetry": 0.83, "Vzz_axis": "along c"}, "Pt4": {"Vzz_1e21_V_per_m2": 9.31, "asymmetry": 0.09, "Vzz_axis": "along b"}, "Ga": {"Vzz_1e21_V_per_m2": -4.8, "asymmetry": 0.71, "isotope": "69Ga", "quadrupole_coupling_size_MHz": 19.9, "highest_NQR_line_MHz": 10.7}, "Si1": {"Vzz_1e21_V_per_m2": -2.79, "asymmetry": 0.67}, "Si2": {"Vzz_1e21_V_per_m2": -2.94, "asymmetry": 0.64}, "Si3": {"Vzz_1e21_V_per_m2": -3.63, "asymmetry": 0.76}}}, "structure": {"cell": {"a": 5.606, "b": 3.587, "c": 6.056, "beta": 90.25}, "sites": [["Pt", "1a", 0, 0, 0], ["Pt", "1a", 0.493, 0, 0.9038], ["Pt", "1b", -0.0026, 0.5, 0.3766], ["Pt", "1b", 0.4831, 0.5, 0.5012], ["Ga", "1a", 0.8085, 0, 0.6094], ["Si", "1a", 0.3107, 0, 0.2795], ["Si", "1b", 0.1667, 0.5, 0.7717], ["Si", "1b", 0.6752, 0.5, 0.1169]], "relaxed_in": "r²SCAN", "starting_structure": "a guess, made by putting other elements into another crystal's structure, and relaxing or resizing it with learned potentials"}, "ground_state": {"method": "r²SCAN", "program": "dft", "energy_above_hull_meV_per_atom": 0, "magnetic_order": "none"}, "notes_on_the_results": {"notes": ["By Löwdin's projections in the DFT code, Pt1's d orbitals hold 8.94 electrons, and dxy + dx²−y² − (dxz + dyz)/2 − dz² is −0.02, with z along the axis of Vzz; Pt2's d orbitals hold 8.94 electrons, and dxy + dx²−y² − (dxz + dyz)/2 − dz² is −0.02, with z along the axis of Vzz; Pt4's d orbitals hold 8.95 electrons, and dxy + dx²−y² − (dxz + dyz)/2 − dz² is −0.04, with z along the axis of Vzz. These counts move charge from anions to cations, so they compare only between sites with like neighbours, and to about 0.03 electron. A positive imbalance makes Vzz more positive, but uneven p orbitals, which aren't counted, often outweigh it.", "The gradient at Pt1, Pt2, Pt3 and Pt4 is what is left of large parts that cancel.", "At Ga, Si1, Si2 and Si3, a coarser mesh of k-points may change the gradient by up to a quarter, or by 0.04 × 10²¹ V/m² where it is small.", "We haven't compared a gradient at Pt1, Pt2, Pt3 and Pt4 with measurement, so the known error doesn't cover it.", "Where the asymmetry is near 1, Vzz's sign and axis say little."]}, "run_times": {"this_property": ["r²SCAN single point with electric field gradients (8 atoms, 3,200 k-points): 79 s on 16 vCPUs (Intel Xeon).", "r²SCAN single point with electric field gradients on a coarser k-mesh as a check (8 atoms, 1,568 k-points): 2.8 min on 4 vCPUs (Intel Xeon).", "r²SCAN single point (8 atoms, 672 k-points): 19 s on 16 vCPUs (AMD EPYC).", "Together these used 37 vCPU-minutes."]}}